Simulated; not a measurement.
{"material": "amorphous Al₂O₃ on InAs", "family": "amorphous insulators on silicon, germanium and other cubic channels", "design": {"channel": "InAs", "host": "Al", "guest": null, "share": 0.1, "nitrogen": 0}, "what": "one periodic stack of amorphous Al₂O₃ and InAs(001), with two interfaces", "formula": "Al74In48As40O123", "method": "A stack is periodic, with two abrupt interfaces on InAs(001), and has no native oxide, interlayer, hydrogen or fixed charge. Both of the channel's faces end in In. The insulator has just enough extra anions to take the electrons of the faces' cut bonds. The insulator was melted and quenched between the faces by the learned potential PET-MAD, with every mass set to 25 u, under restraints that keep the channel whole, its back bonds free of anions, the anions apart and the film unpolarised. Then r²SCAN relaxed it for up to about eight steps at one k-point, with the channel's inner planes held, and lined up the two sides by the potentials at their atoms. The insulator's edges are medians over 6 cells of the glass alone, which PET-MAD quenched and r²SCAN relaxed. They are from PBE0 with 1/ε∞ of exact exchange, in one snapshot of PET-MAD's zero-point and 300 K vibrations. The channel's edges are HSE06's at r²SCAN's lattice, with the valence edge raised as spin–orbit coupling raises r²SCAN's. The code is our DFT code, but for the channel's lattice and spin–orbit shift and the glass's ε∞, which are VASP's.", "check_against_measurements": {"summary": "This method failed its check, against internal photoemission from one group on 12 channels and photoemission from seven groups on silicon. Between channels, a change in the insulator's conduction edge over the channel's valence edge was 0.68 eV off (root mean square), where 0.5 was allowed and predicting no change gives 0.70. A change of insulator was 0.69 eV off for electrons, against 0.64, and 0.87 for holes, against 0.92. Without silica, both were about twice as far off as predicting no change. Against internal photoemission, the conduction edges of insulators other than silica lay 0.5 eV too low on silicon, on average, and 0.5 eV too high on germanium. Barriers for holes were 0.7 eV too high on average, and Al₂O₃'s and HfO₂'s on silicon 0.9 to 2.3 eV too high. Nine of the alloy channels weren't compared, SiGe among them. The channel's gap, which the barrier for electrons subtracts, is unchecked, as are the density, the permittivity and the bonds.", "properties": {}}, "caveats": ["The potential feels no long-range field, and it sets where the ions near the interface end up, and so the interface's dipole. Melting eight pairs again in r²SCAN moved their mean barriers by up to 0.7 eV, and the standard errors leave that out.", "A stack has a gap if r²SCAN gives it over 0.3 eV at its one k-point. The others are averaged in, and the mean is unsound if they are the majority.", "By our own rule, a cell is partly crystallised if its cations' strongest Bragg peak is over half a perfect crystal's. Glassy ones have 0.15 to 0.4 of it, and some lie between.", "The hybrid's gaps of these glasses can miss those of real films by about 2 eV either way. Silica's is 9.9 eV against a measured 8.9 (Afanas'ev and Stesmans, 2000)."], "against_photoemission": "In this design's mean, the insulator's conduction edge over the channel's valence edge is 0.14 eV above one group's measured value, and the barrier for holes is 1.06 eV above what follows from that group's gap of the insulator.", "this_stack": {"electron_barrier_ev": 3.583, "hole_barrier_ev": 3.431, "r2scan_gap_at_one_k_point_ev": 1.277}, "mean_of_all_stacks": {"electron_barrier_ev": 3.353, "hole_barrier_ev": 3.661, "percent_with_a_gap": 100.0}, "partly_crystallised": false, "strongest_bragg_peak_of_the_cations": 0.182, "mean_atom_of_the_channel_faces": {"bonds_to_insulator_anions": 2.375, "bonds_to_insulator_cations": 0.562, "bonds_along_the_face": 0.0, "share_with_under_four_bonds": 0.0}, "largest_force_left_ev_angstrom": 0.072, "quench_ps": 13.8, "structure_from_learned_potential": {"lattice_angstrom": [[12.219, 0.0, 0.0], [0.0, 12.219, 0.0], [0.0, 0.0, 32.276]], "sites_fractional": [["In", 0.009, 0.0294, 0.4889], ["In", 0.2805, 0.2679, 0.4567], ["In", 0.9908, 0.5241, 0.4764], ["In", 0.2321, 0.7436, 0.4709], ["In", 0.5107, 0.9966, 0.4688], ["In", 0.7728, 0.2807, 0.4798], ["In", 0.509, 0.5075, 0.4515], ["In", 0.7029, 0.7358, 0.4775], ["As", 0.1203, 0.3892, 0.429], ["As", 0.3914, 0.1226, 0.4179], ["As", 0.1247, 0.8984, 0.4324], ["As", 0.3686, 0.6407, 0.4204], ["As", 0.6469, 0.3719, 0.4213], ["As", 0.8867, 0.1404, 0.4331], ["As", 0.6381, 0.881, 0.4219], ["As", 0.8641, 0.6423, 0.4291], ["In", 0.004, 0.2556, 0.3799], ["In", 0.2506, 0.0003, 0.3782], ["In", 0.0026, 0.7615, 0.3825], ["In", 0.248, 0.502, 0.3774], ["In", 0.5105, 0.2569, 0.3757], ["In", 0.7658, 0.0137, 0.3794], ["In", 0.5065, 0.76, 0.3761], ["In", 0.7621, 0.5101, 0.3775], ["As", 0.125, 0.125, 0.3312], ["As", 0.375, 0.375, 0.3312], ["As", 0.125, 0.625, 0.3312], ["As", 0.375, 0.875, 0.3312], ["As", 0.625, 0.125, 0.3312], ["As", 0.875, 0.375, 0.3312], ["As", 0.625, 0.625, 0.3312], ["As", 0.875, 0.875, 0.3312], ["In", 0.0, 0.0, 0.2839], ["In", 0.25, 0.25, 0.2839], ["In", 0.0, 0.5, 0.2839], ["In", 0.25, 0.75, 0.2839], ["In", 0.5, 0.0, 0.2839], ["In", 0.75, 0.25, 0.2839], ["In", 0.5, 0.5, 0.2839], ["In", 0.75, 0.75, 0.2839], ["As", 0.125, 0.375, 0.2366], ["As", 0.375, 0.125, 0.2366], ["As", 0.125, 0.875, 0.2366], ["As", 0.375, 0.625, 0.2366], ["As", 0.625, 0.375, 0.2366], ["As", 0.875, 0.125, 0.2366], ["As", 0.625, 0.875, 0.2366], ["As", 0.875, 0.625, 0.2366], ["In", 0.0, 0.25, 0.1893], ["In", 0.25, 0.0, 0.1893], ["In", 0.0, 0.75, 0.1893], ["In", 0.25, 0.5, 0.1893], ["In", 0.5, 0.25, 0.1893], ["In", 0.75, 0.0, 0.1893], ["In", 0.5, 0.75, 0.1893], ["In", 0.75, 0.5, 0.1893], ["As", 0.125, 0.125, 0.142], ["As", 0.375, 0.375, 0.142], ["As", 0.125, 0.625, 0.142], ["As", 0.375, 0.875, 0.142], ["As", 0.625, 0.125, 0.142], ["As", 0.875, 0.375, 0.142], ["As", 0.625, 0.625, 0.142], ["As", 0.875, 0.875, 0.142], ["In", 0.0002, 0.0057, 0.0894], ["In", 0.2361, 0.2639, 0.0927], ["In", 0.0, 0.5013, 0.0934], ["In", 0.2371, 0.7611, 0.0961], ["In", 0.4963, 0.0046, 0.0971], ["In", 0.7597, 0.2432, 0.095], ["In", 0.4946, 0.5018, 0.0983], ["In", 0.7538, 0.7518, 0.0969], ["As", 0.1061, 0.3823, 0.0374], ["As", 0.3627, 0.1239, 0.0512], ["As", 0.1165, 0.87, 0.0389], ["As", 0.368, 0.6317, 0.0548], ["As", 0.6254, 0.3757, 0.0569], ["As", 0.8864, 0.1468, 0.0386], ["As", 0.6426, 0.8959, 0.0548], ["As", 0.8793, 0.6377, 0.0472], ["In", 0.9745, 0.2712, 0.9705], ["In", 0.2937, 0.9585, 0.0047], ["In", 0.9482, 0.7792, 0.9879], ["In", 0.2119, 0.5534, 0.0063], ["In", 0.5094, 0.2401, 0.0142], ["In", 0.743, 0.0275, 0.9989], ["In", 0.5278, 0.7424, 0.0231], ["In", 0.7353, 0.5095, 0.0115], ["O", 0.1993, 0.0043, 0.7134], ["O", 0.4421, 0.2492, 0.5591], ["Al", 0.5567, 0.3832, 0.9222], ["Al", 0.0894, 0.4093, 0.8864], ["Al", 0.0586, 0.5596, 0.6665], ["O", 0.785, 0.6052, 0.6363], ["O", 0.4956, 0.0441, 0.6601], ["O", 0.2688, 0.1898, 0.5151], ["O", 0.6122, 0.741, 0.7203], ["Al", 0.6405, 0.8694, 0.6887], ["O", 0.8388, 0.4648, 0.7842], ["Al", 0.2089, 0.1315, 0.9354], ["O", 0.053, 0.6864, 0.8712], ["O", 0.4334, 0.3938, 0.8936], ["O", 0.3113, 0.1636, 0.6702], ["Al", 0.5737, 0.3145, 0.589], ["Al", 0.5384, 0.6043, 0.8107], ["O", 0.4272, 0.0897, 0.7376], ["Al", 0.71, 0.5486, 0.8751], ["Al", 0.9696, 0.0059, 0.8094], ["O", 0.7501, 0.7838, 0.5372], ["Al", 0.3434, 0.3209, 0.5985], ["Al", 0.6521, 0.1117, 0.5542], ["O", 0.3697, 0.7185, 0.7083], ["Al", 0.3022, 0.2458, 0.713], ["Al", 0.3918, 0.1107, 0.5388], ["Al", 0.9942, 0.351, 0.6032], ["O", 0.2517, 0.5515, 0.8188], ["Al", 0.7589, 0.1639, 0.8034], ["O", 0.6259, 0.7363, 0.5933], ["O", 0.2961, 0.0214, 0.9457], ["Al", 0.4956, 0.4202, 0.7378], ["O", 0.7334, 0.5683, 0.5584], ["O", 0.9898, 0.046, 0.8655], ["Al", 0.7091, 0.394, 0.8037], ["O", 0.1043, 0.6549, 0.4948], ["O", 0.0615, 0.1187, 0.545], ["O", 0.8896, 0.6325, 0.9362], ["O", 0.5417, 0.8389, 0.5081], ["O", 0.988, 0.9088, 0.6609], ["O", 0.2731, 0.4305, 0.6244], ["O", 0.4479, 0.8974, 0.8961], ["O", 0.9334, 0.2058, 0.8156], ["O", 0.815, 0.6277, 0.7261], ["Al", 0.6163, 0.8488, 0.5566], ["O", 0.6246, 0.1771, 0.6045], ["O", 0.9769, 0.6763, 0.6621], ["O", 0.8437, 0.8101, 0.605], ["Al", 0.5046, 0.712, 0.6232], ["Al", 0.9175, 0.5462, 0.8205], ["O", 0.0762, 0.1448, 0.9513], ["Al", 0.2651, 0.095, 0.6228], ["Al", 0.8929, 0.4885, 0.9347], ["O", 0.5251, 0.8381, 0.6541], ["Al", 0.0882, 0.3749, 0.7253], ["Al", 0.123, 0.5165, 0.8049], ["Al", 0.1406, 0.9463, 0.6682], ["O", 0.4865, 0.1163, 0.9022], ["Al", 0.3505, 0.3805, 0.9393], ["Al", 0.6247, 0.1041, 0.6529], ["O", 0.4675, 0.6117, 0.5718], ["O", 0.2308, 0.43, 0.8884], ["Al", 0.0317, 0.7889, 0.6329], ["Al", 0.1451, 0.0687, 0.7565], ["Al", 0.6074, 0.1307, 0.9277], ["Al", 0.8363, 0.9099, 0.5596], ["Al", 0.009, 0.0919, 0.5982], ["O", 0.2561, 0.1185, 0.8808], ["Al", 0.2311, 0.9169, 0.8316], ["O", 0.4457, 0.7474, 0.8186], ["O", 0.5949, 0.6054, 0.4945], ["O", 0.3034, 0.4043, 0.5524], ["Al", 0.6028, 0.6559, 0.9345], ["Al", 0.2657, 0.314, 0.7829], ["O", 0.8924, 0.0075, 0.5983], ["O", 0.2779, 0.6892, 0.886], ["O", 0.3651, 0.966, 0.8357], ["Al", 0.1829, 0.4562, 0.5829], ["O", 0.2169, 0.1975, 0.756], ["O", 0.7122, 0.9891, 0.6549], ["Al", 0.028, 0.9181, 0.8824], ["O", 0.2107, 0.3579, 0.6979], ["O", 0.4073, 0.3785, 0.4748], ["O", 0.5532, 0.4169, 0.5445], ["O", 0.3807, 0.3284, 0.7494], ["Al", 0.9136, 0.7163, 0.8925], ["Al", 0.7207, 0.7199, 0.755], ["O", 0.6449, 0.4214, 0.6191], ["O", 0.8396, 0.6341, 0.851], ["O", 0.161, 0.8034, 0.6601], ["O", 0.4582, 0.6891, 0.9374], ["O", 0.8271, 0.8879, 0.9707], ["O", 0.3115, 0.9556, 0.6528], ["Al", 0.6905, 0.3043, 0.7189], ["O", 0.2682, 0.2655, 0.9345], ["O", 0.9957, 0.2764, 0.7244], ["O", 0.6269, 0.5093, 0.9212], ["O", 0.0221, 0.4263, 0.9326], ["O", 0.9937, 0.8635, 0.8293], ["O", 0.6252, 0.8117, 0.9419], ["O", 0.4277, 0.8612, 0.9889], ["O", 0.026, 0.6236, 0.7922], ["O", 0.633, 0.9537, 0.7357], ["Al", 0.7179, 0.7691, 0.8396], ["Al", 0.0721, 0.7436, 0.8204], ["O", 0.5351, 0.0928, 0.5219], ["O", 0.6956, 0.9734, 0.561], ["Al", 0.8487, 0.484, 0.5498], ["O", 0.9875, 0.22, 0.6187], ["Al", 0.1513, 0.75, 0.9073], ["Al", 0.4837, 0.8347, 0.9408], ["O", 0.7925, 0.2341, 0.7551], ["Al", 0.6991, 0.9523, 0.7888], ["O", 0.1992, 0.6922, 0.9569], ["O", 0.8147, 0.4474, 0.8887], ["Al", 0.7419, 0.8877, 0.9259], ["Al", 0.4098, 0.863, 0.5311], ["O", 0.6296, 0.6321, 0.9888], ["O", 0.0635, 0.4675, 0.6248], ["O", 0.4644, 0.3474, 0.625], ["Al", 0.7713, 0.4587, 0.638], ["Al", 0.366, 0.0395, 0.6934], ["Al", 0.5253, 0.4561, 0.6544], ["O", 0.7382, 0.2802, 0.8367], ["O", 0.1699, 0.8875, 0.8825], ["O", 0.778, 0.8251, 0.786], ["Al", 0.8646, 0.4897, 0.7293], ["O", 0.8111, 0.8246, 0.8832], ["O", 0.6216, 0.8885, 0.8322], ["O", 0.1302, 0.0395, 0.625], ["Al", 0.3245, 0.6397, 0.9338], ["O", 0.0915, 0.3543, 0.5595], ["O", 0.0577, 0.7675, 0.5817], ["O", 0.4324, 0.5631, 0.8437], ["O", 0.6079, 0.1322, 0.983], ["O", 0.9626, 0.5701, 0.5439], ["O", 0.2132, 0.7754, 0.8134], ["O", 0.35, 0.7126, 0.6219], ["O", 0.197, 0.5904, 0.6772], ["O", 0.3143, 0.3191, 0.8322], ["O", 0.5373, 0.6046, 0.6592], ["Al", 0.7756, 0.3055, 0.8892], ["Al", 0.5701, 0.0864, 0.7411], ["Al", 0.3289, 0.6579, 0.5715], ["O", 0.7187, 0.2249, 0.5345], ["O", 0.3634, 0.9815, 0.5073], ["O", 0.2375, 0.2207, 0.5965], ["O", 0.6359, 0.1745, 0.7015], ["O", 0.6189, 0.3555, 0.7655], ["Al", 0.4945, 0.6533, 0.7121], ["O", 0.91, 0.9232, 0.5149], ["Al", 0.376, 0.0315, 0.8927], ["O", 0.6338, 0.0974, 0.7903], ["Al", 0.9827, 0.1894, 0.8667], ["Al", 0.5876, 0.5591, 0.5467], ["O", 0.863, 0.4139, 0.5027], ["O", 0.8623, 0.4118, 0.5976], ["Al", 0.3238, 0.6754, 0.8331], ["Al", 0.9341, 0.1999, 0.7604], ["O", 0.5066, 0.5593, 0.7576], ["O", 0.1974, 0.5942, 0.5688], ["O", 0.3161, 0.7551, 0.5299], ["O", 0.4751, 0.3479, 0.9661], ["Al", 0.7618, 0.6936, 0.5879], ["Al", 0.2749, 0.7194, 0.6695], ["Al", 0.345, 0.4551, 0.8542], ["Al", 0.075, 0.6608, 0.5487], ["O", 0.1433, 0.0026, 0.8044], ["Al", 0.2478, 0.262, 0.8768], ["O", 0.1505, 0.4033, 0.774], ["O", 0.7936, 0.4088, 0.6919], ["O", 0.9977, 0.0685, 0.7581], ["Al", 0.479, 0.8736, 0.8418], ["O", 0.319, 0.5108, 0.9576], ["Al", 0.1605, 0.225, 0.5499], ["O", 0.7841, 0.8198, 0.6827], ["O", 0.0083, 0.8197, 0.9237], ["O", 0.5846, 0.3867, 0.6958], ["O", 0.8207, 0.0295, 0.8058], ["O", 0.102, 0.2705, 0.8707], ["Al", 0.8361, 0.6895, 0.6762], ["Al", 0.424, 0.3676, 0.5273], ["O", 0.8926, 0.2379, 0.9053], ["Al", 0.4407, 0.9437, 0.6252], ["O", 0.6525, 0.274, 0.9152], ["O", 0.8378, 0.4103, 0.9746], ["Al", 0.844, 0.9243, 0.6444], ["O", 0.3701, 0.0512, 0.5886], ["O", 0.0062, 0.493, 0.7119], ["O", 0.4089, 0.4774, 0.6931], ["O", 0.6617, 0.6723, 0.801], ["O", 0.651, 0.6802, 0.8811], ["Al", 0.2781, 0.4706, 0.675], ["O", 0.6396, 0.4883, 0.8336], ["O", 0.7092, 0.0273, 0.9262], ["O", 0.4764, 0.8722, 0.5792], ["O", 0.0261, 0.4688, 0.8427]]}, "structure_after_r2scan": {"lattice_angstrom": [[12.219, 0.0, 0.0], [0.0, 12.219, 0.0], [0.0, 0.0, 32.276]], "sites_fractional": [["In", 0.0025, 0.0048, 0.4893], ["In", 0.2743, 0.2509, 0.458], ["In", 0.9854, 0.5062, 0.4763], ["In", 0.2268, 0.7265, 0.4718], ["In", 0.5091, 0.9785, 0.4677], ["In", 0.7704, 0.2589, 0.4784], ["In", 0.5019, 0.4897, 0.452], ["In", 0.6946, 0.7149, 0.4786], ["As", 0.1194, 0.378, 0.4295], ["As", 0.3905, 0.1118, 0.4184], ["As", 0.1231, 0.8848, 0.433], ["As", 0.368, 0.6307, 0.4213], ["As", 0.6444, 0.3599, 0.4214], ["As", 0.8888, 0.1246, 0.432], ["As", 0.6409, 0.8675, 0.4223], ["As", 0.8611, 0.6311, 0.4301], ["In", 0.0003, 0.2501, 0.3799], ["In", 0.2458, 0.9948, 0.3788], ["In", 0.9974, 0.7544, 0.3832], ["In", 0.2442, 0.4965, 0.3779], ["In", 0.5044, 0.251, 0.3761], ["In", 0.7611, 0.0083, 0.3795], ["In", 0.5023, 0.7548, 0.3767], ["In", 0.7565, 0.5035, 0.3782], ["As", 0.125, 0.125, 0.3312], ["As", 0.375, 0.375, 0.3312], ["As", 0.125, 0.625, 0.3312], ["As", 0.375, 0.875, 0.3312], ["As", 0.625, 0.125, 0.3312], ["As", 0.875, 0.375, 0.3312], ["As", 0.625, 0.625, 0.3312], ["As", 0.875, 0.875, 0.3312], ["In", 0.0, 0.0, 0.2839], ["In", 0.25, 0.25, 0.2839], ["In", 0.0, 0.5, 0.2839], ["In", 0.25, 0.75, 0.2839], ["In", 0.5, 0.0, 0.2839], ["In", 0.75, 0.25, 0.2839], ["In", 0.5, 0.5, 0.2839], ["In", 0.75, 0.75, 0.2839], ["As", 0.125, 0.375, 0.2366], ["As", 0.375, 0.125, 0.2366], ["As", 0.125, 0.875, 0.2366], ["As", 0.375, 0.625, 0.2366], ["As", 0.625, 0.375, 0.2366], ["As", 0.875, 0.125, 0.2366], ["As", 0.625, 0.875, 0.2366], ["As", 0.875, 0.625, 0.2366], ["In", 0.0, 0.25, 0.1893], ["In", 0.25, 0.0, 0.1893], ["In", 0.0, 0.75, 0.1893], ["In", 0.25, 0.5, 0.1893], ["In", 0.5, 0.25, 0.1893], ["In", 0.75, 0.0, 0.1893], ["In", 0.5, 0.75, 0.1893], ["In", 0.75, 0.5, 0.1893], ["As", 0.125, 0.125, 0.142], ["As", 0.375, 0.375, 0.142], ["As", 0.125, 0.625, 0.142], ["As", 0.375, 0.875, 0.142], ["As", 0.625, 0.125, 0.142], ["As", 0.875, 0.375, 0.142], ["As", 0.625, 0.625, 0.142], ["As", 0.875, 0.875, 0.142], ["In", 0.0006, 0.0036, 0.0893], ["In", 0.2371, 0.2615, 0.0924], ["In", 0.0013, 0.499, 0.0928], ["In", 0.24, 0.7567, 0.0955], ["In", 0.4983, 0.0018, 0.0968], ["In", 0.7596, 0.2423, 0.0942], ["In", 0.4956, 0.4996, 0.0977], ["In", 0.7576, 0.7473, 0.0961], ["As", 0.1026, 0.3708, 0.0381], ["As", 0.3601, 0.1153, 0.0509], ["As", 0.1159, 0.8664, 0.0395], ["As", 0.3669, 0.6249, 0.0533], ["As", 0.6212, 0.3687, 0.0557], ["As", 0.881, 0.1366, 0.0379], ["As", 0.6408, 0.8876, 0.0543], ["As", 0.8784, 0.6304, 0.0446], ["In", 0.9642, 0.2479, 0.969], ["In", 0.2964, 0.9466, 0.0048], ["In", 0.9506, 0.7803, 0.9891], ["In", 0.21, 0.5386, 0.007], ["In", 0.508, 0.2286, 0.0137], ["In", 0.7371, 0.0149, 0.997], ["In", 0.53, 0.7319, 0.0214], ["In", 0.7351, 0.4976, 0.0097], ["O", 0.1953, 0.9709, 0.7136], ["O", 0.4364, 0.2205, 0.5588], ["Al", 0.5469, 0.3626, 0.921], ["Al", 0.0799, 0.3833, 0.8859], ["Al", 0.0536, 0.5277, 0.6669], ["O", 0.7798, 0.5742, 0.6366], ["O", 0.4909, 0.0128, 0.6592], ["O", 0.2631, 0.1611, 0.5141], ["O", 0.6051, 0.7109, 0.7198], ["Al", 0.6336, 0.8386, 0.6881], ["O", 0.8307, 0.4353, 0.7839], ["Al", 0.1999, 0.1074, 0.9353], ["O", 0.0411, 0.6613, 0.8709], ["O", 0.4239, 0.3745, 0.8927], ["O", 0.3025, 0.1314, 0.6691], ["Al", 0.5667, 0.2847, 0.5897], ["Al", 0.5334, 0.5696, 0.8095], ["O", 0.4171, 0.0786, 0.7332], ["Al", 0.7026, 0.5243, 0.8746], ["Al", 0.9597, 0.9806, 0.8086], ["O", 0.7495, 0.7542, 0.5386], ["Al", 0.3368, 0.2893, 0.5984], ["Al", 0.6528, 0.0817, 0.5531], ["O", 0.3634, 0.6854, 0.7084], ["Al", 0.31, 0.203, 0.7157], ["Al", 0.3878, 0.0819, 0.5383], ["Al", 0.9893, 0.3197, 0.6032], ["O", 0.2387, 0.524, 0.8189], ["Al", 0.7474, 0.1347, 0.8012], ["O", 0.6217, 0.7039, 0.5933], ["O", 0.287, 0.9968, 0.9447], ["Al", 0.4899, 0.3881, 0.7374], ["O", 0.7306, 0.5378, 0.5587], ["O", 0.978, 0.0179, 0.866], ["Al", 0.7023, 0.3658, 0.8034], ["O", 0.1001, 0.6362, 0.4952], ["O", 0.0563, 0.0886, 0.5455], ["O", 0.8705, 0.6022, 0.9339], ["O", 0.5445, 0.8086, 0.508], ["O", 0.9832, 0.8768, 0.6621], ["O", 0.2648, 0.396, 0.6248], ["O", 0.4376, 0.8742, 0.8947], ["O", 0.9327, 0.1714, 0.8135], ["O", 0.8085, 0.5975, 0.7261], ["Al", 0.6143, 0.8184, 0.5575], ["O", 0.6213, 0.1478, 0.603], ["O", 0.9717, 0.6443, 0.6627], ["O", 0.841, 0.7779, 0.6062], ["Al", 0.4999, 0.6793, 0.623], ["Al", 0.9075, 0.5184, 0.8202], ["O", 0.0693, 0.1218, 0.9537], ["Al", 0.2584, 0.0635, 0.6217], ["Al", 0.8814, 0.4607, 0.933], ["O", 0.5196, 0.8065, 0.6533], ["Al", 0.0842, 0.3391, 0.724], ["Al", 0.112, 0.4869, 0.8032], ["Al", 0.1366, 0.9132, 0.6681], ["O", 0.474, 0.0932, 0.9016], ["Al", 0.3387, 0.3596, 0.9377], ["Al", 0.6207, 0.0729, 0.6513], ["O", 0.4633, 0.58, 0.572], ["O", 0.2216, 0.4031, 0.889], ["Al", 0.0254, 0.7576, 0.6335], ["Al", 0.1368, 0.0374, 0.7558], ["Al", 0.5951, 0.1102, 0.9265], ["Al", 0.8331, 0.8793, 0.5599], ["Al", 0.0041, 0.061, 0.5986], ["O", 0.2442, 0.0933, 0.8804], ["Al", 0.2201, 0.889, 0.8308], ["O", 0.4315, 0.7249, 0.8178], ["O", 0.592, 0.579, 0.4957], ["O", 0.2988, 0.3752, 0.5527], ["Al", 0.5954, 0.635, 0.9335], ["Al", 0.2569, 0.2847, 0.7822], ["O", 0.8891, 0.9749, 0.5988], ["O", 0.2682, 0.661, 0.8848], ["O", 0.3529, 0.9419, 0.8346], ["Al", 0.1776, 0.4266, 0.5829], ["O", 0.2129, 0.1638, 0.7571], ["O", 0.7074, 0.9578, 0.6546], ["Al", 0.017, 0.8894, 0.8811], ["O", 0.211, 0.3208, 0.7], ["O", 0.4028, 0.3599, 0.4757], ["O", 0.5518, 0.386, 0.5449], ["O", 0.377, 0.2985, 0.7513], ["Al", 0.9011, 0.6891, 0.8925], ["Al", 0.7134, 0.6904, 0.7545], ["O", 0.6395, 0.3897, 0.6194], ["O", 0.8289, 0.607, 0.8501], ["O", 0.1557, 0.7699, 0.6607], ["O", 0.4504, 0.6697, 0.9373], ["O", 0.8211, 0.8759, 0.9696], ["O", 0.3063, 0.9226, 0.6516], ["Al", 0.686, 0.2745, 0.718], ["O", 0.2613, 0.2402, 0.934], ["O", 0.9918, 0.2405, 0.7223], ["O", 0.6196, 0.4874, 0.9213], ["O", 0.0116, 0.3999, 0.9319], ["O", 0.9825, 0.8365, 0.8283], ["O", 0.6187, 0.7914, 0.9407], ["O", 0.4279, 0.848, 0.9881], ["O", 0.0152, 0.5952, 0.7917], ["O", 0.6183, 0.9256, 0.7343], ["Al", 0.7061, 0.7441, 0.8386], ["Al", 0.0601, 0.7159, 0.8195], ["O", 0.5327, 0.0667, 0.5222], ["O", 0.6924, 0.9431, 0.5617], ["Al", 0.847, 0.4562, 0.5495], ["O", 0.981, 0.1888, 0.6187], ["Al", 0.1423, 0.7235, 0.9063], ["Al", 0.4773, 0.8152, 0.9394], ["O", 0.787, 0.2029, 0.7536], ["Al", 0.6869, 0.9249, 0.7872], ["O", 0.1928, 0.6724, 0.9564], ["O", 0.8043, 0.4184, 0.8871], ["Al", 0.7347, 0.8687, 0.9248], ["Al", 0.4115, 0.8333, 0.5295], ["O", 0.6244, 0.6158, 0.9879], ["O", 0.0572, 0.4366, 0.6249], ["O", 0.4577, 0.3164, 0.6251], ["Al", 0.7664, 0.428, 0.6375], ["Al", 0.3593, 0.0083, 0.6912], ["Al", 0.5192, 0.4248, 0.6546], ["O", 0.7329, 0.2501, 0.835], ["O", 0.1594, 0.8598, 0.8816], ["O", 0.7666, 0.7982, 0.7851], ["Al", 0.859, 0.4597, 0.7289], ["O", 0.8011, 0.7993, 0.8826], ["O", 0.6099, 0.863, 0.831], ["O", 0.1245, 0.0068, 0.6249], ["Al", 0.3176, 0.6182, 0.9329], ["O", 0.0866, 0.3241, 0.5595], ["O", 0.0546, 0.7402, 0.5823], ["O", 0.4221, 0.536, 0.8405], ["O", 0.6008, 0.1166, 0.9818], ["O", 0.9607, 0.5431, 0.544], ["O", 0.201, 0.7481, 0.8126], ["O", 0.3456, 0.6815, 0.6218], ["O", 0.1928, 0.5553, 0.6771], ["O", 0.3028, 0.2936, 0.8319], ["O", 0.532, 0.573, 0.6592], ["Al", 0.7658, 0.277, 0.8877], ["Al", 0.5615, 0.0613, 0.7384], ["Al", 0.3254, 0.6284, 0.5712], ["O", 0.7287, 0.1853, 0.5314], ["O", 0.3647, 0.9521, 0.5055], ["O", 0.2319, 0.1885, 0.5954], ["O", 0.632, 0.1446, 0.6996], ["O", 0.6142, 0.3246, 0.7651], ["Al", 0.4888, 0.6223, 0.7117], ["O", 0.9021, 0.8973, 0.5141], ["Al", 0.3647, 0.0076, 0.8911], ["O", 0.6221, 0.0703, 0.788], ["Al", 0.9739, 0.1613, 0.8657], ["Al", 0.5852, 0.5291, 0.5473], ["O", 0.8597, 0.3913, 0.5015], ["O", 0.8577, 0.3812, 0.597], ["Al", 0.3136, 0.6488, 0.8313], ["Al", 0.9278, 0.1666, 0.7583], ["O", 0.5031, 0.5272, 0.7566], ["O", 0.1936, 0.5648, 0.5686], ["O", 0.3156, 0.7267, 0.5298], ["O", 0.4651, 0.3287, 0.9649], ["Al", 0.7583, 0.6628, 0.5883], ["Al", 0.2693, 0.6848, 0.6694], ["Al", 0.3331, 0.4303, 0.853], ["Al", 0.0725, 0.6343, 0.5492], ["O", 0.1318, 0.9754, 0.8043], ["Al", 0.2381, 0.2366, 0.8764], ["O", 0.1397, 0.3714, 0.7737], ["O", 0.7885, 0.3786, 0.6914], ["O", 0.9889, 0.0343, 0.756], ["Al", 0.4668, 0.8487, 0.8405], ["O", 0.3105, 0.4902, 0.9574], ["Al", 0.1549, 0.1948, 0.5493], ["O", 0.7779, 0.7892, 0.6834], ["O", 0.9981, 0.7934, 0.9237], ["O", 0.5786, 0.354, 0.6955], ["O", 0.8091, 0.0018, 0.8046], ["O", 0.0915, 0.2441, 0.8713], ["Al", 0.8307, 0.6591, 0.6762], ["Al", 0.4208, 0.3413, 0.5279], ["O", 0.8828, 0.2102, 0.9043], ["Al", 0.4355, 0.9117, 0.6242], ["O", 0.6409, 0.2518, 0.9132], ["O", 0.8284, 0.3859, 0.9742], ["Al", 0.8396, 0.8931, 0.645], ["O", 0.364, 0.0202, 0.5876], ["O", 0.0009, 0.4591, 0.7119], ["O", 0.4038, 0.4448, 0.6929], ["O", 0.6516, 0.6453, 0.8003], ["O", 0.6405, 0.6555, 0.8799], ["Al", 0.2727, 0.4335, 0.6757], ["O", 0.6316, 0.4601, 0.8334], ["O", 0.6979, 0.0076, 0.9245], ["O", 0.4743, 0.8431, 0.5783], ["O", 0.0165, 0.4412, 0.8421]]}, "definitions": "The barrier for holes is the channel's valence edge less the insulator's, and that for electrons is the insulator's conduction edge less the channel's. By our own rule, the glass's valence edge passes over one filled level for every 20 anions, which in oxides usually puts it 0.2 to 0.7 eV under the highest, and with nitrogen can put it further. Its conduction edge passes over up to as many empty levels that are spread over fewer than ten atoms.", "run_times": ["r²SCAN and HSE06 on the channel's crystal in our DFT code (8 atoms): 52 s on 16 vCPUs (AMD EPYC).", "melt, quench and vibrations of the glass with PET-MAD, 6 runs (125 atoms): 1,840 to 2,189 s each on 4 vCPUs (Intel Xeon).", "r²SCAN relaxation of the glass in our DFT code, 6 runs (125 atoms): 111 to 282 s each on 16 vCPUs (AMD EPYC, Intel Xeon).", "levels of the glass in our DFT code, once with HSE06 and twice with dielectric-dependent PBE0, 6 runs (125 atoms): 141 to 354 s each on 16 vCPUs (AMD EPYC, Intel Xeon).", "melt and quench of the insulator on the channel with PET-MAD, 10 runs (285 atoms): 770 to 1,747 s each on 16 vCPUs (AMD EPYC, Intel Xeon).", "r²SCAN relaxation of the stack in our DFT code, 10 runs (285 atoms): 229 to 521 s each on 16 vCPUs (AMD EPYC, Intel Xeon)."]}